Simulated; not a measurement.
{"material": "amorphous SiO₂/largely crystalline HfO₂ with an oxide layer of 50% Ga and 50% In", "family": "dipole layers between amorphous silica and largely crystalline hafnia", "design": {"dopant": "Ga", "codopant": "In", "share": 50}, "added_cations_1e14_per_cm2": {"Ga": 3.63, "In": 3.63}, "method": "Learned potentials made this structure. NEP89 quenched the two films, and PET-MAD relaxed them, and then, with every mass set to 25 u, melted the middle of the stack at 5000 K, held it at 3200 K for 4.5 ps, cooled it to 1400 K in 9 ps and then to 100 K, and relaxed it. r²SCAN at 500 eV (PAW, Γ point, dipole correction) then relaxed it for up to 12 steps, towards 0.12 eV/Å. Atoms tagged 0 stayed where the potentials put them, and those tagged 2 moved as one body. The undoped stacks' and crystalline oxides' values were calculated beforehand in the DFT code, with the same PAW files. A threshold shift is the vacuum step of a blank, which is the same stack with a layer of HfO₂, less this stack's.", "check_against_measurements": "This method missed its check: for six elements, differences between mean shifts were 0.32 V off, where 0.25 was allowed and predicting no change gives 0.44. That supports a large change's direction, and not its size. The other quantities are unchecked. No measured shift was compared for Ga. No measured shift was compared for In.", "limits": "There is no silicon channel, gate metal or fixed charge, and the layer was put at the interface by hand. The potentials have no explicit long-range electrostatics. PET-MAD's energies favour large dipoles more than r²SCAN's do, so it probably exaggerates differences between layers. The slab's free faces can set its gap. The melt's height is fixed by an assumed volume for each oxide, which the added thickness mostly repeats.", "note": "This is one small glass. Its step scatters from glass to glass by 0.6 to 1.2 V, depending on the layer, so only the mean of many is a prediction. A state's shares are as the DFT code divides it among the atoms, and another division would give other shares.", "zero_of_the_shifts": "The blank only adds HfO₂ to HfO₂, which should shift nothing, yet its vacuum step lies 0.26 ± 0.05 V from that of the stack with no layer, for an unknown cause. So the zero of these shifts is unsure by about that much, and those from the blank were mostly more negative than the measured ones. This layer's mean shift is negative from the blank and positive from the stack with no layer, so the calculation doesn't show which way it moves a threshold.", "threshold_shift_of_all_cells_V": {"mean": -0.091, "standard_error": 0.069, "cells": 128, "mean_from_the_stack_with_no_layer": 0.173}, "r2SCAN": {"vacuum_step_hafnia_less_silica_eV": -1.584, "slab_gap_eV": 3.481, "highest_filled_state_shares": {"O": 0.95, "Si": 0.0, "Hf": 0.05, "In": 0.0, "Ga": 0.0}, "lowest_empty_state_shares": {"O": 0.57, "Si": 0.02, "Hf": 0.1, "In": 0.24, "Ga": 0.07}, "threshold_shift_V": 0.245, "largest_force_left_eV_per_angstrom": 0.139, "dopants": {"Ga": {"effective_coordination_number": 4.21, "oxygen_bond_angstrom": 1.893, "share_of_its_oxygens_on_Si": 0.57, "share_of_its_oxygens_on_Hf": 0.5}, "In": {"effective_coordination_number": 4.43, "oxygen_bond_angstrom": 2.096, "share_of_its_oxygens_on_Si": 0.24, "share_of_its_oxygens_on_Hf": 0.82}}, "Si_O_Si_bridges": 40, "oxygens_on_one_Si": 16, "O_O_bonds": 0}, "structure_from_the_learned_potentials": {"cell_angstrom": [10.5, 10.5, 29.0], "elements": "O Si O O O O Si O O O Si O O O Si O O Si O Si O Si O O O Si O Si Si O Si Si O O O O Si O O O O O Si O O O O O Si Si Si Si O O O O O O O O Si O O Si Si Si O O Si O Si O Hf O O O Hf Hf Hf O O O Hf Hf O O O Hf Hf O O Hf O O O O Hf O O Hf Hf Hf O O O O O O Hf O Hf O O O O O Hf O Hf Hf O Hf O Hf O O O O O O Hf O Hf O O O O O Hf Hf O O O O In In Ga In In O Ga O O O O O O O O O Ga O O Ga", "tags": "10101111011001011011101010001011110111000010000100101010010000010110110022222221112212211212111112211222112221112121212121212121221122121211121111111111111111111111", "positions_angstrom": [[5.253, 5.35, 9.982], [9.276, 6.598, 8.868], [1.202, 9.749, 10.148], [2.996, 5.014, 5.151], [7.974, 2.426, 11.077], [9.385, 9.901, 14.604], [1.463, 2.699, 14.662], [1.479, 7.241, 14.017], [1.563, 6.036, 6.882], [8.992, 6.154, 10.43], [10.12, 0.551, 13.689], [9.256, 2.443, 7.436], [2.486, 1.594, 8.876], [3.643, 9.608, 15.54], [8.118, 1.306, 7.325], [8.934, 0.016, 10.379], [1.872, 3.472, 13.283], [5.619, 5.34, 8.422], [3.263, 0.539, 11.308], [2.856, 9.732, 10.45], [5.504, 1.847, 15.881], [3.418, 9.474, 7.406], [5.002, 3.249, 11.551], [8.483, 7.932, 8.35], [3.353, 5.332, 12.004], [4.455, 5.193, 5.854], [5.246, 6.572, 5.492], [1.819, 4.564, 6.219], [5.57, 2.628, 14.389], [4.248, 5.209, 7.512], [6.614, 10.015, 18.411], [1.44, 2.543, 9.678], [9.21, 1.826, 13.327], [0.678, 5.348, 11.784], [0.328, 7.123, 8.815], [6.528, 7.787, 15.074], [0.013, 0.127, 10.801], [2.265, 3.489, 10.682], [0.644, 3.569, 8.723], [4.739, 2.2, 7.568], [10.146, 8.079, 6.441], [4.772, 8.794, 6.83], [9.573, 5.732, 11.906], [6.522, 4.073, 7.903], [7.016, 1.912, 6.291], [3.622, 9.763, 9.008], [6.17, 6.789, 7.95], [6.269, 0.503, 11.075], [5.922, 2.996, 6.812], [5.887, 7.631, 6.577], [7.591, 1.006, 10.322], [8.675, 8.676, 6.924], [4.684, 1.54, 13.601], [8.685, 10.321, 6.973], [0.387, 1.689, 10.547], [0.257, 4.085, 6.116], [2.465, 3.141, 6.74], [8.584, 8.367, 17.549], [2.119, 8.528, 7.259], [7.323, 1.287, 8.74], [10.026, 3.853, 7.569], [3.101, 0.407, 6.672], [5.366, 3.873, 5.552], [4.942, 4.827, 11.484], [0.922, 7.451, 7.321], [8.227, 2.889, 12.589], [6.988, 2.918, 13.655], [9.201, 5.213, 7.97], [1.962, 4.386, 11.965], [3.244, 8.376, 11.25], [3.167, 1.871, 7.42], [7.318, 8.254, 6.087], [9.777, 2.467, 22.319], [8.422, 9.47, 23.78], [3.172, 5.966, 23.789], [8.422, 5.966, 23.781], [9.79, 5.965, 22.312], [7.121, 4.214, 23.418], [9.79, 9.468, 22.31], [9.586, 4.547, 17.877], [0.08, 10.238, 12.385], [7.041, 3.554, 19.178], [1.875, 7.716, 23.419], [7.127, 7.717, 23.41], [9.751, 2.474, 20.167], [8.364, 0.73, 21.829], [5.972, 2.468, 23.847], [0.395, 0.823, 19.651], [2.173, 7.66, 19.934], [3.114, 4.209, 21.838], [9.406, 6.015, 20.218], [1.868, 0.718, 23.426], [0.245, 3.556, 15.293], [7.137, 6.644, 18.786], [4.61, 3.684, 17.866], [3.301, 0.629, 17.643], [10.28, 7.747, 14.596], [0.72, 2.467, 23.849], [5.643, 4.214, 22.034], [5.253, 7.559, 19.134], [8.757, 4.146, 19.724], [4.538, 5.967, 22.317], [0.394, 4.214, 22.036], [5.982, 5.972, 23.839], [5.158, 6.51, 17.086], [7.69, 0.465, 17.652], [3.126, 7.719, 21.835], [5.642, 0.721, 22.034], [4.526, 2.468, 22.326], [1.91, 9.907, 19.684], [3.644, 0.707, 19.653], [2.305, 4.961, 17.292], [5.983, 9.465, 23.84], [4.382, 9.252, 20.166], [5.653, 7.718, 22.023], [7.326, 5.367, 15.464], [7.121, 0.719, 23.418], [4.38, 2.542, 20.256], [4.537, 9.468, 22.318], [4.039, 4.9, 16.444], [3.164, 2.47, 23.807], [8.8, 7.901, 19.602], [8.365, 4.208, 21.83], [6.384, 2.399, 17.765], [0.731, 5.97, 23.843], [0.385, 7.735, 18.89], [3.171, 9.47, 23.791], [4.365, 6.051, 20.108], [0.394, 0.721, 22.035], [3.113, 0.73, 21.84], [3.086, 4.022, 19.6], [5.887, 5.717, 12.458], [1.869, 4.214, 23.425], [8.414, 2.468, 23.798], [9.713, 9.639, 20.197], [0.404, 7.717, 22.026], [0.305, 0.611, 17.731], [8.377, 7.719, 21.825], [7.353, 6.983, 16.764], [9.041, 4.265, 15.945], [5.84, 8.896, 17.441], [0.73, 9.464, 23.842], [1.988, 2.265, 19.567], [7.878, 2.863, 16.559], [3.138, 7.324, 12.91], [9.394, 10.107, 16.707], [4.79, 1.404, 11.719], [2.07, 9.493, 17.314], [0.61, 5.983, 17.83], [3.198, 7.856, 18.254], [5.994, 5.954, 14.236], [1.779, 5.651, 19.782], [2.792, 2.535, 15.576], [4.224, 6.742, 14.663], [0.924, 1.16, 14.448], [9.356, 6.888, 13.006], [9.644, 6.375, 16.014], [4.988, 4.143, 14.748], [8.861, 4.38, 12.548], [5.617, 0.749, 18.812], [4.838, 8.228, 15.786], [0.571, 8.756, 16.212], [6.973, 9.044, 19.654], [3.808, 0.977, 15.846]]}, "structure_after_r2SCAN": {"cell_angstrom": [10.5, 10.5, 29.0], "elements": "O Si O O O O Si O O O Si O O O Si O O Si O Si O Si O O O Si O Si Si O Si Si O O O O Si O O O O O Si O O O O O Si Si Si Si O O O O O O O O Si O O Si Si Si O O Si O Si O Hf O O O Hf Hf Hf O O O Hf Hf O O O Hf Hf O O Hf O O O O Hf O O Hf Hf Hf O O O O O O Hf O Hf O O O O O Hf O Hf Hf O Hf O Hf O O O O O O Hf O Hf O O O O O Hf Hf O O O O In In Ga In In O Ga O O O O O O O O O Ga O O Ga", "tags": "10101111011001011011101010001011110111000010000100101010010000010110110022222221112212211212111112211222112221112121212121212121221122121211121111111111111111111111", "positions_angstrom": [[5.271, 5.366, 9.97], [9.276, 6.598, 8.868], [1.258, 9.831, 10.135], [2.996, 5.014, 5.151], [8.04, 2.65, 10.932], [9.355, 10.118, 14.488], [1.589, 2.829, 14.556], [1.622, 7.201, 13.964], [1.563, 6.036, 6.882], [8.994, 6.166, 10.411], [10.153, 0.71, 13.586], [9.256, 2.443, 7.436], [2.486, 1.594, 8.876], [3.928, 9.809, 15.325], [8.118, 1.306, 7.325], [9.02, 0.184, 10.408], [1.984, 3.48, 13.114], [5.619, 5.34, 8.422], [3.358, 0.627, 11.296], [2.907, 9.816, 10.458], [5.779, 2.106, 15.804], [3.418, 9.474, 7.406], [5.079, 3.347, 11.627], [8.483, 7.932, 8.35], [3.454, 5.43, 11.995], [4.455, 5.193, 5.854], [5.246, 6.572, 5.492], [1.819, 4.564, 6.219], [5.717, 2.852, 14.314], [4.248, 5.209, 7.512], [7.077, 10.413, 18.182], [1.513, 2.613, 9.678], [9.298, 1.952, 13.081], [0.78, 5.428, 11.68], [0.328, 7.123, 8.815], [6.824, 8.154, 14.783], [0.103, 0.228, 10.808], [2.399, 3.632, 10.552], [0.644, 3.569, 8.723], [4.739, 2.2, 7.568], [10.146, 8.079, 6.441], [4.772, 8.794, 6.83], [9.699, 5.852, 11.846], [6.522, 4.073, 7.903], [7.016, 1.912, 6.291], [3.622, 9.763, 9.008], [6.17, 6.789, 7.95], [6.392, 0.661, 11.164], [5.922, 2.996, 6.812], [5.887, 7.631, 6.577], [7.665, 1.151, 10.323], [8.675, 8.676, 6.924], [4.817, 1.664, 13.641], [8.685, 10.321, 6.973], [0.522, 1.79, 10.645], [0.257, 4.085, 6.116], [2.465, 3.141, 6.74], [9.026, 8.794, 17.347], [2.119, 8.528, 7.259], [7.323, 1.287, 8.74], [10.026, 3.853, 7.569], [3.101, 0.407, 6.672], [5.366, 3.873, 5.552], [5.023, 4.92, 11.499], [0.922, 7.451, 7.321], [8.314, 3.067, 12.463], [7.103, 3.084, 13.533], [9.201, 5.213, 7.97], [2.076, 4.482, 11.871], [3.292, 8.475, 11.272], [3.167, 1.871, 7.42], [7.318, 8.254, 6.087], [10.291, 2.879, 22.069], [8.936, 9.883, 23.529], [3.685, 6.379, 23.539], [8.935, 6.378, 23.531], [10.303, 6.378, 22.062], [7.634, 4.626, 23.168], [10.303, 9.88, 22.06], [9.96, 4.953, 17.623], [0.2, 10.282, 12.384], [7.452, 3.887, 19.043], [2.389, 8.128, 23.169], [7.64, 8.129, 23.16], [10.23, 2.907, 19.907], [8.877, 1.143, 21.579], [6.486, 2.881, 23.597], [0.856, 1.236, 19.417], [2.676, 8.182, 19.729], [3.627, 4.621, 21.588], [9.941, 6.413, 19.921], [2.381, 1.131, 23.176], [0.46, 3.833, 15.133], [7.616, 7.023, 18.531], [5.058, 4.157, 17.667], [3.682, 0.822, 17.44], [10.492, 8.051, 14.361], [1.233, 2.879, 23.598], [6.156, 4.626, 21.784], [5.732, 7.944, 18.907], [9.159, 4.533, 19.489], [5.051, 6.379, 22.066], [0.907, 4.626, 21.786], [6.495, 6.384, 23.589], [5.567, 6.975, 16.918], [8.149, 0.902, 17.489], [3.64, 8.131, 21.585], [6.155, 1.133, 21.784], [5.039, 2.88, 22.076], [2.336, 10.298, 19.586], [4.071, 1.079, 19.396], [2.734, 5.279, 17.163], [6.496, 9.878, 23.59], [4.809, 9.614, 19.927], [6.166, 8.131, 21.772], [7.461, 5.681, 15.314], [7.634, 1.132, 23.168], [4.868, 2.927, 19.991], [5.05, 9.881, 22.068], [4.429, 5.375, 16.227], [3.677, 2.882, 23.557], [9.281, 8.324, 19.337], [8.878, 4.62, 21.58], [6.72, 2.802, 17.604], [1.244, 6.382, 23.593], [0.911, 8.176, 18.573], [3.685, 9.882, 23.54], [4.911, 6.427, 19.884], [0.907, 1.133, 21.785], [3.626, 1.143, 21.59], [3.604, 4.416, 19.351], [6.012, 5.882, 12.356], [2.382, 4.626, 23.175], [8.928, 2.881, 23.548], [10.18, 10.041, 19.953], [0.918, 8.13, 21.776], [0.782, 0.901, 17.523], [8.891, 8.131, 21.575], [7.754, 7.434, 16.522], [9.305, 4.677, 15.714], [6.349, 9.296, 17.175], [1.243, 9.876, 23.592], [2.47, 2.644, 19.308], [8.172, 3.287, 16.368], [3.298, 7.414, 12.915], [9.792, 10.529, 16.488], [4.867, 1.501, 11.754], [2.373, 9.738, 17.05], [1.071, 6.218, 17.92], [3.654, 8.253, 18.027], [6.362, 6.417, 14.017], [2.319, 6.09, 19.651], [2.884, 2.581, 15.451], [4.529, 6.978, 14.578], [0.886, 1.345, 14.415], [9.522, 7.094, 12.84], [9.678, 6.813, 15.729], [5.068, 4.31, 14.637], [8.984, 4.545, 12.568], [6.029, 1.096, 18.589], [5.192, 8.555, 15.652], [0.9, 9.185, 15.798], [7.42, 9.427, 19.423], [4.094, 1.187, 15.608]]}, "run_times": ["melt and quench of 2 cells with the learned potential PET-MAD, 64 runs (164 atoms): 2,065 to 4,685 s each on 4 vCPUs (AMD EPYC, Intel Xeon).", "r²SCAN relaxation, 128 runs (164 atoms): 97 to 764 s each on 16 vCPUs (AMD EPYC, Intel Xeon).", "HSE06 single point, 4 runs (164 atoms): 404 to 773 s each on 16 vCPUs (AMD EPYC, Intel Xeon)."]}